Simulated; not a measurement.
{"material": "amorphous Si₈₄Ca₁₆ oxide", "family": "silicate glasses and oxynitrides", "design": {"base": "Si", "second": "Ca", "second_percent": 16, "third": null, "third_percent": 0, "fourth": null, "fourth_percent": 0, "nitrogen": 0}, "nominal_atomic_percent": {"Ca": 5.63, "O": 64.79, "Si": 29.58}, "method": "One cell of this glass, which learned potentials quenched from the melt and DFT then relaxed. One cell's values scatter about the glass's. Springs kept the hot anions from pairing. So fast a quench leaves more disorder than a real glass has, and the composition may really crystallise or unmix. VASP then calculated the cells in r²SCAN+rVV10 at one k-point, without spin. A cell counts as relaxed if no force is over 0.15 eV/Å. A learned potential proposes how the ions follow a strain or a field, and directions in which it slides are pinned. That can leave one cell's modulus a fifth too high. The moduli are Voigt's averages, an upper bound. Neighbours are counted within 1.32 times the cation's usual distance to its three nearest anions, and their means are over the cations. The mean bond length averages each kind of bond's median. The formation energy is from the elements' crystals and molecules, whose runs had their own cutoff and k-meshes, with no correction. The electrons' responses are plain r²SCAN's. The spectrum is of independent electrons on a finer mesh, with the empty bands raised by HSE06's shift. Tauc's line is fitted where α is 30,000 to 200,000 per cm, and no gap is given where it ends well below the cells' lowest transitions. The index is at 633 nm, from ε∞ in a finite field, with that spectrum's dispersion.", "check_against_measurements": {"summary": "Against measurements on dense films and bulk glasses of oxides and oxynitrides, this method's mean error, and its root-mean-square error in a change, were: density 1% low and 5% (45 cases); Young's modulus 18% low and 21% (29 cases); index 1% high and 3% (34 cases); dielectric constant κ 3% low and 37% (76 cases); Tauc gap 13% low and 23% (31 cases, and 1 with no value). Over amorphous materials of all sorts, they were 1% high and 2% for 50 bond lengths, and 1% high and 13% for 53 coordination numbers. No formation energy or thermal conductivity was compared.", "properties": {"density": {"bar": "met", "least_change_taken_as_resolved": "12%"}, "Young's modulus": {"bar": "missed, with an error in a change of 21% (23% among films), against a bar of 11% and 64% for predicting no change", "least_change_taken_as_resolved": "26%"}, "refractive index": {"bar": "missed, with an error in a change of 4.1% among films, against a bar of 3.5% and 19% for predicting no change", "least_change_taken_as_resolved": "7%"}, "dielectric constant κ": {"bar": "missed, with an error in a change of 37% (45% among films), against a bar of 15% and 90% for predicting no change", "least_change_taken_as_resolved": "57%"}, "Tauc gap": {"bar": "missed, with an error in a change of 23%, against a bar of 9% and 39% for predicting no change", "least_change_taken_as_resolved": "26%"}, "mean bond length": {"bar": "missed, with an error in a change of 2.7% among films, against a bar of 2% and 22% for predicting no change", "least_change_taken_as_resolved": "4%"}, "mean coordination number": {"bar": "missed, with an error in a change of 13% (15% among films), against a bar of 10% and 69% for predicting no change", "least_change_taken_as_resolved": "17%"}}}, "atoms_in_the_cell": {"Ca": 5, "O": 65, "Si": 30}, "density_g_per_cm3": 2.29, "youngs_modulus_gpa": 65.194, "mean_coordination": 4.229, "mean_bond_length_angstrom": 1.763, "formation_energy_ev_per_atom": -3.029, "bulk_modulus_gpa": 34.804, "shear_modulus_gpa": 27.443, "failures": [], "structure_from_the_learned_potential": {"cubic_cell_side_angstrom": 11.474, "positions_angstrom": {"Ca": [[8.487, 4.571, 6.425], [0.072, 5.253, 7.265], [9.122, 11.406, 1.441], [4.573, 3.24, 6.162], [9.094, 3.487, 2.134]], "O": [[6.508, 4.9, 1.002], [3.345, 6.966, 10.343], [9.931, 6.261, 5.89], [5.09, 5.265, 3.345], [8.985, 10.456, 6.015], [10.622, 8.942, 1.596], [2.218, 11.208, 8.627], [10.359, 3.229, 6.586], [3.053, 8.611, 8.326], [4.806, 1.245, 6.848], [7.298, 7.02, 11.171], [9.256, 4.561, 4.043], [5.982, 8.861, 1.172], [9.606, 2.578, 9.688], [0.28, 0.962, 10.076], [1.271, 0.408, 3.151], [7.618, 10.484, 3.793], [9.598, 8.853, 4.044], [8.087, 9.51, 11.272], [10.168, 11.278, 3.619], [8.342, 1.457, 2.744], [5.785, 10.458, 5.818], [1.603, 5.641, 0.414], [9.376, 5.007, 8.482], [11.083, 2.355, 3.177], [0.804, 1.798, 7.692], [1.854, 3.797, 3.059], [3.379, 9.271, 1.539], [4.836, 10.535, 8.337], [6.719, 3.349, 3.05], [8.3, 7.914, 1.949], [4.494, 6.313, 8.156], [2.723, 4.201, 5.548], [10.45, 6.673, 3.107], [5.102, 10.321, 3.218], [4.677, 2.046, 10.872], [4.658, 7.804, 3.238], [4.507, 3.655, 8.601], [3.414, 9.977, 10.532], [11.134, 4.539, 10.376], [10.774, 6.758, 0.248], [3.921, 6.212, 1.294], [6.307, 5.109, 9.76], [10.124, 1.778, 0.669], [8.588, 4.622, 11.056], [9.389, 0.023, 10.556], [1.328, 8.512, 0.06], [3.539, 4.367, 10.859], [0.405, 5.192, 4.724], [8.835, 9.928, 8.573], [2.495, 2.245, 9.555], [9.823, 0.779, 7.587], [1.772, 6.253, 8.26], [4.5, 3.277, 1.72], [10.502, 9.053, 10.42], [11.426, 1.004, 5.469], [6.057, 1.059, 4.162], [7.178, 0.206, 7.605], [1.341, 2.139, 1.167], [11.203, 4.326, 1.5], [3.529, 0.846, 1.597], [2.615, 6.181, 3.697], [6.273, 4.651, 7.056], [6.094, 1.249, 1.488], [1.539, 10.956, 0.711]], "Si": [[11.218, 8.316, 0.192], [2.446, 9.665, 0.292], [0.662, 3.174, 2.21], [10.907, 1.779, 6.827], [7.155, 5.413, 11.07], [3.12, 5.813, 11.418], [4.657, 1.831, 0.994], [8.68, 11.125, 7.458], [5.662, 4.271, 2.227], [5.451, 5.024, 8.365], [3.384, 10.083, 8.898], [9.102, 10.312, 4.448], [5.593, 11.415, 7.179], [10.319, 5.686, 4.453], [7.395, 8.293, 0.66], [3.8, 3.076, 9.938], [9.753, 8.032, 2.678], [1.919, 0.712, 1.675], [3.083, 7.001, 8.694], [6.108, 10.902, 4.323], [10.294, 1.424, 10.599], [0.071, 5.33, 0.231], [4.796, 9.073, 2.261], [1.935, 4.821, 4.348], [1.475, 1.137, 8.983], [3.984, 6.385, 2.912], [11.372, 0.906, 3.895], [9.621, 4.207, 9.799], [6.81, 1.723, 2.892], [9.194, 9.948, 10.125]]}}, "structure_relaxed_by_dft": {"cubic_cell_side_angstrom": 11.473, "positions_angstrom": {"Ca": [[8.479, 4.586, 6.419], [0.054, 5.279, 7.265], [9.101, 11.411, 1.442], [4.559, 3.23, 6.168], [9.096, 3.491, 2.134]], "O": [[6.49, 4.893, 0.987], [3.357, 6.959, 10.337], [9.928, 6.269, 5.884], [5.093, 5.267, 3.342], [8.976, 10.472, 6.008], [10.616, 8.942, 1.599], [2.213, 11.203, 8.629], [10.359, 3.243, 6.59], [3.057, 8.603, 8.321], [4.816, 1.252, 6.865], [7.291, 7.015, 11.169], [9.253, 4.555, 4.044], [5.978, 8.864, 1.173], [9.596, 2.577, 9.685], [0.27, 0.957, 10.073], [1.275, 0.418, 3.146], [7.616, 10.488, 3.782], [9.589, 8.849, 4.047], [8.095, 9.501, 11.275], [10.169, 11.278, 3.616], [8.36, 1.468, 2.768], [5.788, 10.464, 5.822], [1.602, 5.639, 0.403], [9.37, 5.014, 8.476], [11.08, 2.359, 3.17], [0.809, 1.804, 7.695], [1.851, 3.803, 3.051], [3.375, 9.275, 1.544], [4.834, 10.533, 8.341], [6.726, 3.354, 3.044], [8.297, 7.9, 1.949], [4.494, 6.302, 8.148], [2.722, 4.197, 5.545], [10.451, 6.668, 3.107], [5.101, 10.333, 3.218], [4.699, 2.045, 10.871], [4.662, 7.808, 3.24], [4.496, 3.648, 8.601], [3.412, 9.968, 10.53], [11.134, 4.535, 10.367], [10.766, 6.756, 0.242], [3.916, 6.214, 1.298], [6.305, 5.093, 9.749], [10.116, 1.778, 0.676], [8.588, 4.624, 11.052], [9.38, 0.026, 10.555], [1.33, 8.502, 0.066], [3.548, 4.36, 10.867], [0.404, 5.187, 4.728], [8.845, 9.924, 8.567], [2.493, 2.231, 9.581], [9.829, 0.783, 7.586], [1.777, 6.235, 8.266], [4.498, 3.264, 1.731], [10.508, 9.058, 10.418], [11.423, 1.021, 5.465], [6.065, 1.071, 4.176], [7.18, 0.204, 7.619], [1.343, 2.145, 1.155], [11.197, 4.33, 1.495], [3.536, 0.835, 1.589], [2.614, 6.182, 3.698], [6.264, 4.623, 7.044], [6.113, 1.246, 1.496], [1.534, 10.959, 0.7]], "Si": [[11.216, 8.316, 0.195], [2.443, 9.662, 0.294], [0.66, 3.176, 2.202], [10.909, 1.789, 6.828], [7.151, 5.409, 11.061], [3.123, 5.809, 11.417], [4.67, 1.82, 0.998], [8.684, 11.127, 7.459], [5.661, 4.267, 2.224], [5.447, 5.009, 8.356], [3.382, 10.078, 8.898], [9.099, 10.312, 4.443], [5.598, 11.413, 7.188], [10.319, 5.681, 4.451], [7.389, 8.291, 0.661], [3.802, 3.066, 9.946], [9.749, 8.028, 2.681], [1.922, 0.714, 1.666], [3.089, 6.995, 8.691], [6.107, 10.908, 4.325], [10.285, 1.425, 10.602], [0.068, 5.329, 0.226], [4.794, 9.081, 2.266], [1.934, 4.822, 4.344], [1.471, 1.133, 8.99], [3.987, 6.389, 2.916], [11.37, 0.911, 3.889], [9.618, 4.205, 9.792], [6.823, 1.729, 2.904], [9.195, 9.949, 10.125]]}}, "run_times": ["melt and quench on the learned potential PET-MAD-S 1.6 (with VASP's single points, to correct its pressure), 6 runs (99 to 102 atoms): 6,671 to 8,166 s each on 4 vCPUs (AMD EPYC).", "r²SCAN+rVV10 relaxation in VASP, 6 runs (99 to 102 atoms): 306 to 2,117 s each on 16 vCPUs (AMD EPYC, Intel Xeon).", "r²SCAN response to a field in VASP, 4 runs (99 to 102 atoms): 1,452 to 2,694 s each on 16 vCPUs (AMD EPYC).", "r²SCAN response to a field in VASP (again, by damped steps, as the Born charges had missed their sum rule), 2 runs (102 atoms): 1,353 to 2,665 s each on 16 vCPUs (AMD EPYC, Intel Xeon).", "r²SCAN+rVV10 force constants in VASP, 4 runs (99 to 102 atoms): 508 to 914 s each on 16 vCPUs (AMD EPYC, Intel Xeon).", "r²SCAN+rVV10 elastic constants in VASP, 6 runs (99 to 102 atoms): 702 to 1,412 s each on 16 vCPUs (AMD EPYC, Intel Xeon).", "HSE06 levels in VASP, 4 runs (99 to 102 atoms): 134 to 190 s each on 16 vCPUs (AMD EPYC, Intel Xeon).", "r²SCAN optical spectrum in VASP, 4 runs (99 to 102 atoms): 613 to 1,272 s each on 16 vCPUs (AMD EPYC)."]}